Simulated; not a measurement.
{"formula": "Ba2CrO5", "space_group": "C2/m", "property": "surface energy and band edges", "of": {"face": "(2 0 -1)", "termination": "2 O, with Cr at 0.88 Å beneath it as cut"}, "method": {"name": "r²SCAN on a slab, with HSE06 for the band edges that are marked so", "program": "dft", "known_error": "In our tests on ten faces, ionisation energies were on average 0.4 eV off in HSE06 and 0.8 in r²SCAN, and up to 1.1 and 1.7 too low (MgO), and seven faces' affinities 0.3 and 0.4 eV off on average, and up to 0.9 and 1.2; the surface energy is untested."}, "notes": ["The cut breaks 17.2 Ba–O (2.87 to 3.01 Å) bonds per nm², for the two new faces together.", "The slab is bare and stoichiometric. A learned potential (PET-OMat) chose its cut and starting positions, from which r²SCAN relaxed it, with its middle held. A reconstruction may have been missed.", "The remaining notes are on the crystal's structure and ground state.", "The gap in r²SCAN is typically 20 to 30% too narrow, by our tests."], "structure": {"cell": {"a": 14.453, "b": 5.946, "c": 7.532, "beta": 116.21}, "sites": [["Ba", "4i", 0.0142, 0, 0.2659], ["Ba", "4i", 0.3477, 0, 0.8836], ["Cr", "4i", 0.3315, 0, 0.3524], ["O", "4g", 0, 0.2473, 0], ["O", "4i", 0.2156, 0, 0.3413], ["O", "4i", 0.4156, 0, 0.5848], ["O", "8j", 0.1552, 0.2732, 0.7614]], "relaxed_in": "r²SCAN", "starting_structure": "a calculated one from the Open Quantum Materials Database", "slab": {"atoms": 48, "thickness_A": 18.8, "surface_cell": {"a": 5.95, "b": 8.35, "gamma": 69.1}}}, "values": {"surface_energy_J_per_m2": 0.36, "ionisation_energy_eV": 4.83, "electron_affinity_eV": 3.5, "ionisation_energy_hse06_eV": 5.46, "electron_affinity_hse06_eV": 3.11, "gap_at_face_eV": 1.33, "tensile_surface_stress_averaged_over_directions_N_per_m": 0.2, "outer_atoms_move_out_from_slab_middle_A": {"O": -0.34}}, "ground_state": {"method": "r²SCAN", "program": "dft", "energy_above_hull_meV_per_atom": 8, "magnetic_order": "none"}, "run_times": {"this_property": ["The learned potential PET-OMat, first guess at the structure, which DFT may not use (16 atoms): 20 s on 4 vCPUs (AMD EPYC).", "The learned potential PET-OMat, screening and relaxations of candidate slabs, 3 runs (at most 128 atoms): from 1.8 min (1 face) to 18 min (13 faces) on 16 vCPUs (AMD EPYC), summing to 24 min.", "r²SCAN relaxation in a fixed cell, 6 runs (9 k-points, cell with vacuum): from 17 s (32 atoms, 5 steps) to 30 s (48 atoms, 8 steps) on 16 vCPUs (AMD EPYC), summing to 2.5 min.", "r²SCAN single point, 6 runs (cell with vacuum): from 15 s (32 atoms, 12 k-points) to 26 s (48 atoms, 16 k-points) on 16 vCPUs, summing to 1.8 min.", "r²SCAN single point, 6 runs: from 10 s (16 atoms, 48 k-points) to 33 s (32 atoms, 9 k-points, cell with vacuum) on 4 vCPUs (AMD EPYC), summing to 2.2 min.", "r²SCAN single point with band energies, 3 runs (48 atoms, cell with vacuum): from 30 s (12 k-points, bands at 22 k-points) to 54 s (16 k-points, bands at 26 k-points) on 16 vCPUs (AMD EPYC), summing to 2.1 min.", "r²SCAN single point with band energies, 2 runs (16 atoms, bands at 1 k-point): 9 s (30 k-points) and 12 s (48 k-points) on 4 vCPUs (AMD EPYC).", "HSE06 single point with band energies (16 atoms, 48 k-points, bands at 5 k-points): 19 s on 16 vCPUs (AMD EPYC).", "HSE06 single point, 3 runs (32 atoms, cell with vacuum): from 36 s (6 k-points) to 50 s (9 k-points) on 16 vCPUs (AMD EPYC), summing to 2.2 min.", "Together these used 9.1 vCPU-hours.", "These runs were for 3 cuts of its faces together."]}}